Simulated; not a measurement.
{"fragment": "SiHI", "formula": "SiHI", "face": "NiSi₂(111)", "about": "Part of a network of reactions for the thermal atomic layer deposition of NiSi2 on itself. The slab was cut from the crystal at rev-vdW-DF2's lattice (a = 5.437 Å), and is 10.9 Å thick, with its lowest 50% of atoms held and Si outermost. In rev-vdW-DF2 it had the lowest surface energy of 18 endings of 9 low-index faces that aren't polar, each in its smallest cell, at chemical potentials midway between those of the film's equilibria with its two neighbouring solids. In rev-vdW-DF2's tests of this slab with Cl, CO and an adatom, a finer k-mesh than the energies' moved an energy of adsorption by up to 0.02 eV (2.5%), a wider cell (where the site was the same) by 0.009 eV (1.1%), and more held layers by 0.01 eV (1.2%), where the percentages are of those energies' mean size.", "method": "Plane-wave PAW DFT. rev-vdW-DF2 made the structures and vibrations, from starts that learned potentials proposed, and r²SCAN+rVV10, optB88-vdW and RPBE are single points on those structures. optB88-vdW is close kin to rev-vdW-DF2, so their agreement shows little, and RPBE has no dispersion, so it binds large fragments too weakly. A star marks what is adsorbed. Each fragment is alone in its cell on a clean face, where a film that grows is crowded and rough. Energies are electronic, with no zero-point energy unless they say so. The slab is Ni36Si72, with its lowest 54 atoms held, in a cell of 1.15 nm² by 27.5 Å, with a dipole correction. Its k-mesh is 2×2 shifted for structures and 3×3 shifted for energies, which are extrapolated from a Gaussian smearing of 0.2 eV. Each energy had a search for lower electronic states. rev-vdW-DF2's also tested for a magnet, and the other methods have spin only where it found one. Free molecules and solids were relaxed in rev-vdW-DF2 too, in cells and meshes of their own, and each method has one cutoff for them and the slab. Atoms count as bonded within 1.22 times the sum of their covalent radii plus 0.1 Å, and hollows of different stacking aren't told apart. Wavenumbers are with the slab held still, so by the reduced mass the stretch of a bond to one of its atoms is too low, by up to about half where that atom is much the lighter.", "search": "The learned potential PET-MAD relaxed 40 starts, which were made by docking it at random sites. It then tried 16 changes to the lowest. Another learned potential relaxed 96 more starts. DFT relaxed 2 of the proposed structures.", "known_errors": ["Against 9 binding energies of H, O and small molecules on Ru, Rh and Ir, derived from measurements, the mean absolute error was 0.33 eV (29% of the mean size) in rev-vdW-DF2, 0.49 (43%) in r²SCAN+rVV10, 0.33 (29%) in optB88-vdW and 0.29 (25%) in RPBE. In rev-vdW-DF2, all of them were too strong. RPBE's error is mostly that of NH₃ and two alkanes, which it binds too weakly or not at all. In rev-vdW-DF2, 7 differences between them of over 0.2 eV (0.61 on average) were 25% off, and 100% had the right sign. So rev-vdW-DF2 missed our pass mark (0.2 eV and 25%, with differences under 50% off and 85% right in sign). Trends between faces are barely tested. No measured case had a halogen, a precursor or a large ligand, or was on Mo or a compound.", "A random 75 early fragments were searched again, about three times as hard and from another seed. In rev-vdW-DF2 that found a state over 0.1 eV lower (3% of a mean formation energy) in 6 of them, by at most 0.8 eV. The larger ones among them had had about 50 to 65 starts on PET-MAD, where later ones have 112."], "first_starts_that_became_something_else_on_PET-MAD": {"SiH* + I*": 5, "SiI* + H*": 1}, "formation_energy_eV": {"reaction": "SiH4(g) + HI(g) → SiHI* + 2 H2(g)", "rev-vdW-DF2": -1.18, "r²SCAN+rVV10": -1.24, "optB88-vdW": -1.15, "RPBE": -0.59, "range": "0.65 eV, 62% of their mean size (0.09 eV without RPBE)", "signs": "agree"}, "in_rev-vdW-DF2": {"bonded": "Si to 1 Ni and 2 Si", "bonds_to_the_slab_Å": {"Si1–Ni(s)": [2.35], "Si1–Si(s)": [2.45, 2.45]}, "own_bonds_Å": {"Si1–H2": 1.5, "Si1–I3": 2.48}, "bader_charge_e": 0.07, "bader_charges_e": {"Si1": 1.12, "H2": -0.59, "I3": -0.46}, "work_function_eV": {"clean": 4.74, "with_it": 4.76}, "d_band_centre_of_the_bonded_atoms_when_clean_eV": -2.67, "largest_move_of_a_slab_atom_Å": 0.1, "wavenumbers_cm-1": "23 25 77 168 217 375 506 619 2080", "structure_Å": "Si1 0.00 0.00 1.50; H2 -1.16 0.67 2.18; I3 1.52 -0.87 3.26; Ni(s) 0.63 -0.37 -0.74; Si(s) -1.32 -1.52 0.09; Si(s) 0.65 1.90 0.09"}, "doubts": ["Some of these results are doubtful; see the notes after them."], "notes_on_the_results": {"doubts": ["In DFT 1 of its 2 starts didn't stay whole, and the lowest of those became SiH* + I*, so this minimum may be a high and short-lived one, whose energy is no guide to how strongly the face binds it."]}, "run_times": ["a search for a fragment's poses with the learned potential PET-MAD (111 atoms): 278 s on 16 vCPUs (Intel Xeon).", "relaxations with a learned potential, and not DFT (111 atoms): 14 s on one shared H100.", "rev-vdW-DF2 relaxation of a slab, 3 runs (108 to 111 atoms): 33 to 260 s each on 16 vCPUs (AMD EPYC, Intel Xeon).", "rev-vdW-DF2 single point on a slab, with a search for lower electronic states, 3 runs (108 to 111 atoms): 26 to 338 s each on 16 vCPUs (AMD EPYC).", "r²SCAN+rVV10 single point on a slab, with a search for lower electronic states, 2 runs (108 to 111 atoms): 128 to 191 s each on 16 vCPUs (AMD EPYC).", "optB88-vdW single point on a slab, with a search for lower electronic states, 2 runs (108 to 111 atoms): 47 to 71 s each on 16 vCPUs (AMD EPYC).", "RPBE single point on a slab, with a search for lower electronic states, 2 runs (108 to 111 atoms): 43 to 45 s each on 16 vCPUs (AMD EPYC).", "rev-vdW-DF2 force constants of an adsorbate by finite differences in the DFT code (111 atoms): 251 s on 16 vCPUs (AMD EPYC)."]}